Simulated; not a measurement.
{"series": "Guests making the same hops into vacancies of amorphous Mo₂C, in which only the guest changes", "guest": "Re", "host": "amorphous Mo₂C", "what": "One Re atom on a site of Mo, hopping into a vacancy of that site's element beside it. A real glass needn't diffuse by vacancies, which can close up, above all when it's warm.", "method": "Plane-wave PAW DFT in our DFT code, in neutral cells at the host's own lattice, with a Gaussian smearing of 0.1 eV and no vibrational terms. r²SCAN relaxed the atoms to about 0.025 eV/Å, and ran climbing-image elastic bands to 0.06, at the one k-point (¼, ¼, ¼) and without the program's default test that a top has only one unstable direction. Its energies are single points with a search for lower electronic states, on a shifted 2×2×2 mesh, with a smooth cutoff centred on 510 eV, and are extrapolated to no smearing. PBEsol and RPBE have the same structures, scaled to the host's volume in that functional, with no relaxation or search of their own, so a very low barrier can come out negative. They start from r²SCAN's state, or for a foreign guest from V to Ni afresh, with a moment on it.", "search": "The learned potential PET-MAD-S 1.6 tried 24 random vacancies, each with up to three of its nearest like atoms. 24 stayed open at both ends of a hop with a barrier, and each took its easiest such hop. r²SCAN ran 12 of them for the host's own atom, and these are among those that it confirmed. So they aren't a fair sample of all its sites, and probably favour that atom over a guest. A guest starts from that atom's band. The potential also relaxed three bowed paths for it, and r²SCAN ran the lowest that went another way, if that was about as low. Other neighbours' hops, and the vacancy's way back round the guest, weren't tried.", "definitions": "The substitution energy is that of exchanging a host atom for the guest, with both elements as reservoirs. It and the binding count from any lower state to which the host relaxed once its atom was put back (host_settled_by_eV). A vacancy's formation energy is against its own element too. The binding is positive where the guest makes the vacancy cheaper to form. The barrier is the path's top over its start. The activation over the host's own atom is the guest's barrier, less that atom's on the same hop and less the binding. An element's reference is its crystal, relaxed in each functional: hexagonal close-packed Re; body-centred cubic Mo. A rate is (kT/h) exp(−barrier/kT), with that prefactor assumed, for a guest that is already at the start. It ignores the hop back, and so is no rate of diffusion. Neighbours lie within 0.45 Å of the sum of the two covalent radii. Charges and volumes are Bader's, and are null where the program warned of unstable basins at or beside the guest, and for Be, whose charges proved erratic. Moments are Hirshfeld's, and in a host that is otherwise no magnet a small one on the cell alone may be an artefact. atoms_near lists those within 3.6 Å of the guest, by their x, y and z from it in Å. band is at the one k-point, and gives each image's distance of the guest from its start in Å, and its energy in eV. Of the other bands, an unfinished one was usually stopped as too high, so its top is no saddle, and one to no well ends under 0.05 eV below its top. band's_warnings are the program's own codes. estimated_change_at_a_relaxed_volume_eV comes from the pressures and the bulk modulus, and isn't included in any value.", "lab_check": "This sort of host hasn't been checked. In metallic glasses, changes between guests in the main method's mean activation over the host's own atom missed those in measured activation energies of diffusion by 105% of their size.", "known_errors": "Sites differ, and one guest's barriers in one host scatter by a median 60% of their mean. A missed path leaves a barrier too high. Twice as many bowed paths from another seed moved 48 barriers by a mean of 0.000 eV (0.0% of their mean size). Going from the one k-point to the mesh moved 1309 barriers of voids and vacancies by a mean of 0.05 eV (5% of their mean size), and a 3×3×3 mesh then moved 16 voids' barriers by a mean of 0.02 eV (1% of their mean size). VASP's r²SCAN, on the same structures, differed from 23 barriers by a mean of 0.005 eV (0.5% of their mean size). The test of a top's order left 13 voids' barriers unchanged, 12 of them in metallic glasses. Three more, in trial cells of nitrides, gave no comparison, as the repeat found a lower start. No larger cell was tried.", "the_host": {"cells": "3 periodic cells with no surface, chosen from four or five for a low energy and no strong Bragg peak, though so small a cell can be partly ordered or demixed. Learned potentials quenched them from the melt (NEP89, under 1 GPa, at about 40 and 200 K/ps). The learned PET-MAD-S 1.6 annealed each briefly and kept whichever of 470 or more local disturbances, swaps of unlike atoms among them, lowered it, and r²SCAN relaxed it to about zero stress. Such a glass can still settle further, and a deposited film can be more porous, less pure or crystalline.", "atoms_in_a_cell": {"C": 36, "Mo": 72}, "in_r²SCAN_without_spin": {"density_g_cm3": 9.02, "one_cell's_rough_bulk_modulus_GPa": 280, "states_at_the_Fermi_level_per_eV_and_atom": 0.53, "mean_Bader_charges_e": {"C": -1.48, "Mo": 0.74}}}, "over_the_hops": {"on_Mo_sites": {"substitution_energy_eV": {"count": 4, "mean": {"r²SCAN": 0.22, "PBEsol": 0.24, "RPBE": 0.23}, "r²SCAN's_range": [-0.01, 0.48], "r²SCAN's_standard_error": 0.12, "methods'_agreement_beyond_0.05_eV": {"on_each_member's_sign": {"agree": 2, "disagree": 0, "too_close_to_tell": 2}, "on_each_pair's_order": {"agree": 6, "disagree": 0}}}, "binding_to_the_vacancy_eV": {"count": 4, "mean": {"r²SCAN": 0.04, "PBEsol": 0.03, "RPBE": 0.05}, "r²SCAN's_range": [-0.04, 0.2], "r²SCAN's_standard_error": 0.06, "methods'_agreement_beyond_0.05_eV": {"on_each_member's_sign": {"agree": 1, "disagree": 0, "too_close_to_tell": 3}, "on_each_pair's_order": {"agree": 4, "disagree": 0, "too_close_to_tell": 2}}}, "barrier_eV": {"count": 4, "mean": {"r²SCAN": 1.22, "PBEsol": 1.14, "RPBE": 1.15}, "r²SCAN's_range": [0.53, 2.1], "r²SCAN's_standard_error": 0.34, "methods'_agreement_beyond_0.05_eV": {"on_each_member's_sign": {"agree": 4, "disagree": 0}, "on_each_pair's_order": {"agree": 6, "disagree": 0}}}, "activation_over_the_host's_own_atom_eV": {"count": 4, "mean": {"r²SCAN": 0.31, "PBEsol": 0.31, "RPBE": 0.28}, "r²SCAN's_range": [-0.25, 0.63], "r²SCAN's_standard_error": 0.2, "methods'_agreement_beyond_0.05_eV": {"on_each_member's_sign": {"agree": 4, "disagree": 0}, "on_each_pair's_order": {"agree": 5, "disagree": 0, "too_close_to_tell": 1}}}}}, "hops": [{"hop": 1, "cell": 1, "between_sites_of": "Mo", "barrier_eV": {"r²SCAN": 0.91, "PBEsol": 0.77, "RPBE": 0.89}, "end_over_start_eV": {"r²SCAN": 0.43, "PBEsol": 0.15, "RPBE": 0.4}, "substitution_energy_eV": {"r²SCAN": -0.01, "PBEsol": 0.02, "RPBE": 0.01}, "binding_to_the_vacancy_eV": {"r²SCAN": -0.03, "PBEsol": -0.03, "RPBE": 0.0}, "activation_over_the_host's_own_atom_eV": {"r²SCAN": 0.63, "PBEsol": 0.55, "RPBE": 0.56}, "barrier_of_the_host's_own_atom_eV": {"r²SCAN": 0.32, "PBEsol": 0.25, "RPBE": 0.34}, "vacancy's_formation_energy_with_no_guest_eV": {"r²SCAN": 1.56, "PBEsol": 1.97, "RPBE": 1.5}, "log10_of_the_hop's_rate_per_s": {"100 °C": {"r²SCAN": 0.6, "PBEsol": 2.5, "RPBE": 0.8, "spread": 1.9}, "400 °C": {"r²SCAN": 6.3, "PBEsol": 7.4, "RPBE": 6.5, "spread": 1.1}}, "in_r²SCAN": {"with_no_vacancy": {"distance_from_the_site_Å": 0.0, "neighbours": {"C": {"count": 2, "shortest_Å": 2.15, "mean_Å": 2.21}, "Mo": {"count": 9, "shortest_Å": 2.59, "mean_Å": 2.78}}, "charge_e": -0.15, "volume_Å³": 16.9, "moment_μB": 0.0}, "at_the_start": {"neighbours": {"C": {"count": 2, "shortest_Å": 2.03, "mean_Å": 2.05}, "Mo": {"count": 9, "shortest_Å": 2.6, "mean_Å": 2.87}}, "charge_e": 0.1, "volume_Å³": 17.5, "moment_μB": 0.0, "atoms_near": "C 0.69 0.98 1.64; C -1.93 -0.71 -0.29; Mo 1.99 -1.68 -0.05; Mo -0.07 1.79 -2.04; Mo 0.47 -1.19 2.47; Mo -0.71 -2.67 0.34; Mo 1.86 2.14 -0.03; Mo -1.64 -0.47 -2.29; Mo 1.77 -0.27 -2.29; Mo -2.44 -0.66 1.68; Mo 2.67 0.29 1.92; C -1.59 2.83 -0.97"}, "at_the_top": {"neighbours": {"C": {"count": 2, "shortest_Å": 1.97, "mean_Å": 2.05}, "Mo": {"count": 9, "shortest_Å": 2.62, "mean_Å": 3.05}}, "charge_e": 0.3, "volume_Å³": 18.6, "moment_μB": 0.0, "atoms_near": "C 1.53 -0.26 1.21; C -0.85 1.55 -1.22; Mo 0.65 0.54 -2.48; Mo 2.60 0.90 -0.46; Mo -1.77 -1.85 1.25; Mo 0.38 2.87 -0.26; C -2.32 1.56 1.43; Mo 1.81 1.84 1.81; Mo -0.91 -1.69 -2.51; C -1.68 -2.61 -0.82; Mo 1.10 -2.37 1.95; Mo -2.35 0.66 -2.23; Mo 0.69 0.06 3.35; C -0.64 -1.60 3.07"}, "moving_most_across_the_top": "the guest", "at_the_end": {"neighbours": {"C": {"count": 3, "shortest_Å": 1.99, "mean_Å": 2.12}, "Mo": {"count": 11, "shortest_Å": 2.74, "mean_Å": 3.05}}, "charge_e": 0.45, "volume_Å³": 17.2, "moment_μB": 0.0}, "jump_Å": 2.16, "neighbours_left_behind": 7, "other_atoms_that_moved_over_1_Å": [], "band": [[0.0, 0.0], [0.2, 0.16], [0.6, 0.75], [1.0, 0.76], [1.4, 0.93], [2.0, 0.54], [2.2, 0.37]], "moved_with_spin": false, "rise_in_the_cell's_pressure_from_start_to_top_GPa": -0.77, "estimated_change_at_a_relaxed_volume_eV": {"barrier": -0.03}}}, {"hop": 2, "cell": 1, "between_sites_of": "Mo", "barrier_eV": {"r²SCAN": 2.1, "PBEsol": 2.05, "RPBE": 2.06}, "end_over_start_eV": {"r²SCAN": 0.47, "PBEsol": 0.36, "RPBE": 0.51}, "substitution_energy_eV": {"r²SCAN": 0.48, "PBEsol": 0.49, "RPBE": 0.49}, "binding_to_the_vacancy_eV": {"r²SCAN": 0.2, "PBEsol": 0.16, "RPBE": 0.2}, "activation_over_the_host's_own_atom_eV": {"r²SCAN": 0.33, "PBEsol": 0.33, "RPBE": 0.29}, "barrier_of_the_host's_own_atom_eV": {"r²SCAN": 1.57, "PBEsol": 1.57, "RPBE": 1.57}, "vacancy's_formation_energy_with_no_guest_eV": {"r²SCAN": 2.3, "PBEsol": 2.8, "RPBE": 2.22}, "log10_of_the_hop's_rate_per_s": {"100 °C": {"r²SCAN": -15.5, "PBEsol": -14.8, "RPBE": -15.0, "spread": 0.7}, "400 °C": {"r²SCAN": -2.6, "PBEsol": -2.2, "RPBE": -2.3, "spread": 0.4}}, "in_r²SCAN": {"with_no_vacancy": {"distance_from_the_site_Å": 0.1, "neighbours": {"C": {"count": 4, "shortest_Å": 2.07, "mean_Å": 2.17}, "Mo": {"count": 11, "shortest_Å": 2.71, "mean_Å": 2.95}}, "charge_e": 0.48, "volume_Å³": 14.4, "moment_μB": 0.0}, "at_the_start": {"neighbours": {"C": {"count": 4, "shortest_Å": 2.02, "mean_Å": 2.1}, "Mo": {"count": 10, "shortest_Å": 2.79, "mean_Å": 2.98}}, "charge_e": 0.71, "volume_Å³": 14.4, "moment_μB": 0.0, "atoms_near": "C -0.59 1.85 -0.56; C -1.01 -0.27 1.79; C 1.73 -0.45 1.06; C -0.15 -0.62 -2.12; Mo -1.26 2.03 1.44; Mo -0.68 -2.50 -1.13; Mo 1.38 2.48 0.28; Mo -2.13 -0.22 -1.93; Mo -2.84 -0.24 0.65; Mo 0.72 0.91 2.77; Mo 2.95 0.30 -0.54; Mo 1.82 -2.41 -0.08; Mo 0.65 -1.78 2.45; Mo 1.66 -1.34 -2.64; C 0.02 -3.29 0.91; Mo -1.85 -2.50 1.73"}, "at_the_top": {"neighbours": {"C": {"count": 4, "shortest_Å": 2.0, "mean_Å": 2.22}, "Mo": {"count": 7, "shortest_Å": 2.73, "mean_Å": 2.96}}, "charge_e": 0.74, "volume_Å³": 16.1, "moment_μB": 0.0, "atoms_near": "C -1.81 0.76 0.39; C 1.62 1.18 -0.51; C -0.69 -1.62 -1.35; C 1.37 -1.07 1.95; Mo 1.31 1.91 1.45; Mo 2.75 -0.40 0.48; Mo -2.58 -0.91 -0.87; Mo 1.38 -2.00 -1.59; Mo -1.23 1.14 2.39; Mo -1.17 2.96 0.00; Mo -0.98 -3.12 0.16; C -1.23 -1.02 3.06; C -0.66 1.15 -3.26; Mo -2.92 -0.83 1.78; Mo -0.85 -0.90 -3.31; Mo 1.66 -2.99 0.96; Mo -2.36 1.59 -2.19"}, "moving_most_across_the_top": "the guest", "at_the_end": {"neighbours": {"C": {"count": 4, "shortest_Å": 2.06, "mean_Å": 2.11}, "Mo": {"count": 11, "shortest_Å": 2.79, "mean_Å": 3.06}}, "charge_e": 0.77, "volume_Å³": 14.9, "moment_μB": 0.0}, "jump_Å": 2.46, "neighbours_left_behind": 8, "other_atoms_that_moved_over_1_Å": [], "band": [[0.0, 0.0], [0.1, 0.14], [0.3, 0.82], [0.8, 1.77], [1.2], [2.0, 1.23], [2.5, 0.5], [2.5, 0.41]], "moved_with_spin": false, "rise_in_the_cell's_pressure_from_start_to_top_GPa": -0.28, "estimated_change_at_a_relaxed_volume_eV": {"barrier": -0.01}}}, {"hop": 3, "cell": 2, "between_sites_of": "Mo", "barrier_eV": {"r²SCAN": 1.33, "PBEsol": 1.16, "RPBE": 1.2}, "end_over_start_eV": {"r²SCAN": -0.85, "PBEsol": -1.08, "RPBE": -0.85}, "substitution_energy_eV": {"r²SCAN": 0.05, "PBEsol": 0.08, "RPBE": 0.08}, "binding_to_the_vacancy_eV": {"r²SCAN": -0.04, "PBEsol": -0.05, "RPBE": -0.05}, "activation_over_the_host's_own_atom_eV": {"r²SCAN": 0.52, "PBEsol": 0.53, "RPBE": 0.46}, "barrier_of_the_host's_own_atom_eV": {"r²SCAN": 0.85, "PBEsol": 0.68, "RPBE": 0.78}, "vacancy's_formation_energy_with_no_guest_eV": {"r²SCAN": 2.46, "PBEsol": 2.88, "RPBE": 2.36}, "log10_of_the_hop's_rate_per_s": {"100 °C": {"r²SCAN": -5.1, "PBEsol": -2.8, "RPBE": -3.3, "spread": 2.3}, "400 °C": {"r²SCAN": 3.2, "PBEsol": 4.5, "RPBE": 4.2, "spread": 1.3}}, "in_r²SCAN": {"with_no_vacancy": {"distance_from_the_site_Å": 0.1, "neighbours": {"C": {"count": 2, "shortest_Å": 2.15, "mean_Å": 2.19}, "Mo": {"count": 10, "shortest_Å": 2.52, "mean_Å": 2.81}}, "charge_e": -0.17, "volume_Å³": 16.5, "moment_μB": 0.0}, "at_the_start": {"neighbours": {"C": {"count": 2, "shortest_Å": 2.16, "mean_Å": 2.18}, "Mo": {"count": 9, "shortest_Å": 2.49, "mean_Å": 2.81}}, "charge_e": -0.08, "volume_Å³": 18.4, "moment_μB": 0.0, "atoms_near": "C 2.15 0.13 -0.04; C -0.41 -0.09 2.17; Mo -2.44 -0.28 0.43; Mo 1.63 -0.80 1.99; Mo 0.01 2.24 -1.50; Mo 1.63 1.93 1.17; Mo 1.88 -2.06 -0.38; Mo -0.97 2.02 1.88; Mo 1.82 -0.21 -2.29; Mo -1.04 -2.20 1.66; Mo -1.83 0.17 -2.42; C 0.10 0.90 -3.11; C 0.14 3.26 0.49; C -3.06 -1.12 -1.29"}, "at_the_top": {"neighbours": {"C": {"count": 1, "shortest_Å": 2.69, "mean_Å": 2.69}, "Mo": {"count": 8, "shortest_Å": 2.51, "mean_Å": 2.84}}, "charge_e": -0.13, "volume_Å³": 19.4, "moment_μB": 0.0, "atoms_near": "Mo 2.38 -0.78 0.24; Mo -2.05 1.16 1.13; C -2.59 0.28 -0.67; Mo 0.11 -2.68 0.29; Mo -0.91 -0.87 2.39; C 2.29 1.49 0.50; Mo 1.59 0.61 2.42; Mo 2.10 1.12 -1.77; Mo -1.65 1.65 -1.87; C -0.31 -2.43 -1.79; C -0.33 1.26 2.96; Mo 1.50 -1.68 -2.35; C -1.41 -0.08 -3.05; C 0.35 2.27 -2.46"}, "moving_most_across_the_top": "the guest", "at_the_end": {"neighbours": {"C": {"count": 3, "shortest_Å": 2.08, "mean_Å": 2.14}, "Mo": {"count": 12, "shortest_Å": 2.77, "mean_Å": 3.06}}, "charge_e": 0.31, "volume_Å³": 17.8, "moment_μB": 0.0}, "jump_Å": 2.77, "neighbours_left_behind": 6, "other_atoms_that_moved_over_1_Å": [], "band": [[0.0, 0.0], [0.1, 0.05], [0.4, 0.45], [1.0, 1.02], [1.5, 1.25], [2.0, 0.72], [2.5, -0.32], [2.7, -0.75], [2.8, -0.85]], "moved_with_spin": false, "rise_in_the_cell's_pressure_from_start_to_top_GPa": -0.58, "estimated_change_at_a_relaxed_volume_eV": {"barrier": -0.02}}}, {"hop": 4, "cell": 3, "between_sites_of": "Mo", "barrier_eV": {"r²SCAN": 0.53, "PBEsol": 0.59, "RPBE": 0.47}, "end_over_start_eV": {"r²SCAN": -0.03, "PBEsol": -0.22, "RPBE": -0.06}, "substitution_energy_eV": {"r²SCAN": 0.36, "PBEsol": 0.35, "RPBE": 0.34}, "binding_to_the_vacancy_eV": {"r²SCAN": 0.02, "PBEsol": 0.05, "RPBE": 0.04}, "activation_over_the_host's_own_atom_eV": {"r²SCAN": -0.25, "PBEsol": -0.17, "RPBE": -0.18}, "barrier_of_the_host's_own_atom_eV": {"r²SCAN": 0.75, "PBEsol": 0.71, "RPBE": 0.61}, "vacancy's_formation_energy_with_no_guest_eV": {"r²SCAN": 1.33, "PBEsol": 1.71, "RPBE": 1.27}, "log10_of_the_hop's_rate_per_s": {"100 °C": {"r²SCAN": 5.8, "PBEsol": 4.9, "RPBE": 6.6, "spread": 1.7}, "400 °C": {"r²SCAN": 9.2, "PBEsol": 8.7, "RPBE": 9.7, "spread": 1.0}}, "in_r²SCAN": {"with_no_vacancy": {"distance_from_the_site_Å": 0.1, "neighbours": {"C": {"count": 3, "shortest_Å": 2.16, "mean_Å": 2.37}, "Mo": {"count": 11, "shortest_Å": 2.56, "mean_Å": 2.89}}, "charge_e": -0.11, "volume_Å³": 16.3, "moment_μB": 0.0}, "at_the_start": {"neighbours": {"C": {"count": 2, "shortest_Å": 2.08, "mean_Å": 2.1}, "Mo": {"count": 10, "shortest_Å": 2.56, "mean_Å": 2.94}}, "charge_e": 0.08, "volume_Å³": 17.1, "moment_μB": 0.0, "atoms_near": "C 1.07 1.78 -0.01; C -0.88 0.19 1.92; Mo 1.32 -2.16 0.40; Mo -2.57 0.08 0.50; Mo -0.61 2.03 -1.58; Mo 2.71 0.28 -0.40; Mo -1.45 -0.40 -2.46; C 2.10 -1.32 -1.49; Mo -0.98 -1.85 2.08; Mo -1.61 -2.53 -0.68; Mo -0.89 2.26 1.94; Mo 1.50 0.15 -2.99; Mo 0.62 -2.44 -2.29; C -2.82 -1.95 1.02"}, "at_the_top": {"neighbours": {"C": {"count": 2, "shortest_Å": 1.98, "mean_Å": 2.0}, "Mo": {"count": 8, "shortest_Å": 2.52, "mean_Å": 2.87}}, "charge_e": 0.14, "volume_Å³": 18.6, "moment_μB": 0.0, "atoms_near": "C -1.50 -0.09 1.29; C 0.88 1.54 -0.96; Mo 0.70 -2.36 -0.57; Mo 2.38 -0.06 -1.37; Mo -1.40 2.05 1.24; Mo -2.79 -0.20 -0.39; Mo -0.93 1.55 -2.25; Mo -1.41 -2.19 1.26; Mo 2.18 2.10 0.60; Mo -0.45 0.14 3.20; C 1.66 -1.65 -2.41"}, "moving_most_across_the_top": "the guest", "at_the_end": {"neighbours": {"C": {"count": 3, "shortest_Å": 2.06, "mean_Å": 2.1}, "Mo": {"count": 9, "shortest_Å": 2.63, "mean_Å": 2.87}}, "charge_e": 0.35, "volume_Å³": 15.4, "moment_μB": 0.0}, "jump_Å": 2.15, "neighbours_left_behind": 6, "other_atoms_that_moved_over_1_Å": [], "band": [[0.0, 0.0], [0.4, 0.27], [1.0, 0.5], [1.6, 0.28], [2.0, 0.24], [2.4, 0.05], [2.1, -0.05]], "moved_with_spin": false, "rise_in_the_cell's_pressure_from_start_to_top_GPa": 0.67, "estimated_change_at_a_relaxed_volume_eV": {"barrier": 0.02}}}], "run_times": ["r²SCAN relaxations and elastic bands in our DFT code, for a hop into a vacancy, 4 runs (107 atoms): 26 to 34 s each on one H200.", "searches for lower electronic states, and single points in r²SCAN, PBEsol and RPBE, in our DFT code, 5 runs (107 to 108 atoms): 27 to 96 s each on one H200.", "a search for paths on the learned potential PET-MAD-S 1.6, 4 runs (107 atoms): 657 to 1,117 s each on 4 vCPUs (AMD EPYC).", "r²SCAN relaxations and elastic bands in our DFT code, for a hop into a vacancy, 4 runs (107 atoms): 29 to 39 s each on one H100.", "searches for lower electronic states, and single points in r²SCAN, PBEsol and RPBE, in our DFT code, 10 runs (107 to 108 atoms): 29 to 99 s each on one H100.", "r²SCAN relaxations in our DFT code, of a guest on the host's site, 4 runs (108 atoms): 112 to 126 s each on 8 vCPUs (AMD EPYC 9755).", "r²SCAN relaxation of an element's crystal in our DFT code, 2 runs (1 to 2 atoms): 9 to 13 s each on 8 vCPUs (AMD EPYC).", "PBEsol relaxation of an element's crystal in our DFT code, 2 runs (1 to 2 atoms): 7 to 9 s each on 8 vCPUs (AMD EPYC).", "RPBE relaxation of an element's crystal in our DFT code, 2 runs (1 to 2 atoms): 6 to 10 s each on 8 vCPUs (AMD EPYC)."]}